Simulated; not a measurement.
{"formula": "K2AgSb", "space_group": "Cmcm", "property": "point defect", "of": {"defect": "C on Sb's site"}, "method": {"name": "r²SCAN+rVV10 supercell at one k-point, searched from several starting structures in PBEsol, corrected for its size, and set against HSE06's band edges", "program": "VASP 6.6.1, with our DFT code for the band edges and the permittivity, and pydefect 0.10.1 for the correction", "known_error": "Twenty-four acceptors' levels were 0.26 eV from measured ones on average, and mostly too deep; formation energies were 0.5 eV off for Schottky and Frenkel pairs, nearly all in halides, and a like calculation of neutral oxygen vacancies was 0.8 eV off."}, "notes": ["Charges from +3 to −1 were calculated, in a supercell of 48 atoms whose images lie 10.4 Å apart. There, at one mean-value k-point, away from Γ, VASP relaxed 19 defect structures with PBEsol, and then, with r²SCAN+rVV10, the best at each charge that the defect held. A relaxation stops, often at its first step in the second functional, once it is predicted to gain under 4 meV more in the first or 8 meV in the second, and that gain is counted. One that runs out of steps may have up to 50 meV left. The size correction (after Kumagai and Oba) uses a static permittivity of 7.6 to 12.8 by axis.", "Each charge's spin was chosen at a k-point that splits degenerate levels, and in PBEsol unless another came close there, so a higher one may be the true one. Only the nearest neighbours are listed, so longer bonds may be left out.", "The remaining notes are on the crystal's structure and ground state.", "The gap in r²SCAN+rVV10 is typically 20 to 30% too narrow, by our tests."], "caution": "Some of these results are doubtful; see the notes after them.", "structure": {"cell": {"a": 10.384, "b": 8.283, "c": 6.199}, "sites": [["K", "8g", 0.1719, 0.3526, 0.25], ["Ag", "4a", 0, 0, 0], ["Sb", "4c", 0, 0.7338, 0.25]], "relaxed_in": "r²SCAN+rVV10", "starting_structure": "a measured one from the Crystallography Open Database"}, "values": {"host_band_gap_eV": 1.7, "stable_charges": [1, 0, -1], "transition_levels": [{"charges": "+1/0", "above_valence_band_eV": 0.48, "below_conduction_band_eV": 1.22}, {"charges": "0/-1", "above_valence_band_eV": 1.36, "below_conduction_band_eV": 0.34}], "formation_energy_with_fermi_level_at_valence_band_top_eV": {"+2": 4.0, "+1": 3.68, "0": 4.16, "-1": 5.51}, "formation_energy_with_fermi_level_in_mid_gap_eV": 4.16, "growth_for_these_energies": {"favours_the_defect": "most", "chemical_potentials_from_elements_at_0_K_eV": {"C": -0.02, "Sb": -1.37}, "in_equilibrium_with": ["elemental Ag", "solid KC₈ from the Materials Project", "solid K₃Sb from the Materials Project"]}, "unpaired_electrons": {"+1": 2, "0": 1, "-1": 0}, "capture_of_a_carrier": {"charge_before": -1, "captures": "hole", "zero_phonon_line_eV": 1.36, "relaxation_energy_eV": 0.16, "mean_phonon_energy_meV": null, "huang_rhys_factor": null, "classical_barrier_to_nonradiative_capture_eV": null, "emission_peak_if_radiative_eV": 1.2, "emission_width_at_300_K_eV": 0.21}}, "ground_state": {"method": "r²SCAN+rVV10", "program": "our DFT code", "energy_above_hull_meV_per_atom": 0, "magnetic_order": "none"}, "notes_on_the_results": {"notes": ["Aligned by the mean electrostatic potential, HSE06's valence-band top lies 0.21 eV below r²SCAN+rVV10's, and its conduction-band bottom 0.11 eV above r²SCAN+rVV10's, whose gap is 1.38 eV with the supercell's settings. These values leave out spin–orbit coupling, which narrows the ground state's gap by 0.03 eV. Unless it is said below, a deep level stays put while those edges move, so its depth changes by that edge's shift.", "At a charge of −1, it has 2 Ag at 2.11 Å and 7 K at 3.28 to 3.73 Å, where Sb had 2 Ag at 2.70 Å and 8 K at 3.55 to 3.65 Å (of which 1 K is now 3.89 Å away), and lies 0.4 Å off the site. At a charge of 0, with one unpaired electron and 64% of the atoms' spin on one C, it has 2 Ag at 2.12 Å and 6 K at 3.14 to 3.72 Å, where Sb had 2 Ag at 2.70 Å and 8 K at 3.55 to 3.65 Å (of which 2 K are now 3.94 to 4.13 Å away), and lies 0.5 Å off the site. At a charge of +1, with two unpaired electrons and 59% of the atoms' spin on one C, it has 2 Ag at 2.05 Å and 2 K at 3.27 Å, where Sb had 2 Ag at 2.70 Å and 8 K at 3.55 to 3.65 Å (of which 6 K are now 3.85 to 4.51 Å away), and lies 0.8 Å off the site.", "At a charge of −1 the defect can capture a hole from the valence-band top, which frees 1.36 eV. The atoms then move, by 2.6 amu^½ Å in mass-weighted distance, and give 0.16 eV to phonons, so the emission peaks at 1.20 eV. Of that relaxation, 0.10 eV is the correction for the cell's size, mostly for the ions' polarisation beyond it. The motion and its forces are only those within the cell. They relax too little within the cell for the phonons' energy to be told from noise, but by a classical estimate the band is 0.21 eV wide at half its height at 300 K. As it came, that energy is 23 meV, for a Huang–Rhys factor of 7.1, which is only for information. The two states' parabolas cross 2.2 eV up, which is the classical barrier to capture without light. Any error in HSE06's gap passes into these energies. With so little relaxation the barrier can't be told from noise either. In our tests in GaN, this method's emission peaks were 0.15 to 0.9 eV too low.", "With the Fermi level at the valence-band top, the formation energy is 5.12 eV at a charge of +3. By these runs that charge is never stable, and in a larger cell the defect may not keep it.", "The remaining notes are on the crystal's structure and ground state.", "The crystal's relaxation began in space group C222_1 with 8 atoms in the primitive cell, and ended within 0.03 Å of the higher symmetry of space group Cmcm."]}, "run_times": {"this_property": ["Our DFT code, r²SCAN single point, 2 runs (8 atoms): 9 s (36 k-points) and 12 s (144 k-points) on 4 vCPUs (AMD EPYC).", "Our DFT code, r²SCAN single point with band energies, 2 runs (8 atoms, 36 k-points): 9 s (bands at 32 k-points) and 15 s (bands at 67 k-points) on 4 vCPUs (AMD EPYC).", "Our DFT code, HSE06 single point with band energies (8 atoms, 64 k-points, bands at 2 k-points): 79 s on 16 vCPUs (AMD EPYC).", "Our DFT code, r²SCAN single point with band energies (8 atoms, 105 k-points, bands at 4 k-points): 13 s on 4 vCPUs (AMD EPYC).", "Our DFT code, r²SCAN DFPT Γ-point phonons, permittivity and Born charges with their ground state (8 atoms, 72 k-points, 252-point k-mesh for the density and further k-points of its own for the field's response): 79 s on 16 vCPUs (AMD EPYC).", "pydefect, finite-size charge corrections, 26 runs: 2 to 3 s each on 4 vCPUs (AMD EPYC), summing to 59 s.", "Its runs, timed or not, include those on the perfect crystal, and any on an element, but not those behind its hull of competing phases."]}}